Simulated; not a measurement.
{"formula": "TlCrS2", "space_group": "R3m", "property": "lattice thermal conductivity", "of": {"temperature_K": 300}, "method": {"name": "the phonons' Boltzmann equation by relaxation times, with three-phonon and isotope scattering but none by spins, and wave-like tunnelling between branches, on forces from r²SCAN", "program": "The DFT code and phono3py 4.13, with our own scripts for the force constants", "known_error": "In our tests near 300 K, some in PBEsol, crystals that were too anharmonic for this method or had imaginary modes came out at 0.3 to 4 times the measured value."}, "notes": ["The forces are those of the ferromagnetic state that was calculated, at 0 K. Heat that the spins carry is left out, and so is their scattering of phonons. That scattering would lower the lattice's part, above all where the spins are disordered. In our test at 300 K, MnF₂, MnO and MnTe, and NiO and Fe₂O₃ with a U, came out at 0.7 to 1.4 times their measured conductivities, but Cr₂O₃ at 3.4 times.", "Wavevectors q are in the reciprocal axes of the conventional cell.", "The vibrations are calculated without spin–orbit coupling, which can shift them with such heavy atoms.", "The remaining notes are on the crystal's structure and ground state.", "r²SCAN can choose the wrong magnetic order, or give one to a crystal that really has none."], "caution": "Some of these results are doubtful; see the notes after them.", "structure": {"cell": {"a": 3.598, "c": 22.183}, "sites": [["Tl", "3a", 0, 0, 0], ["Cr", "3a", 0, 0, 0.167], ["S", "3a", 0, 0, 0.5575], ["S", "3a", 0, 0, 0.7757]], "relaxed_in": "r²SCAN", "starting_structure": "a measured one from the Crystallography Open Database"}, "values": {"conductivity_W_per_m_K": null}, "ground_state": {"method": "r²SCAN", "program": "dft", "energy_above_hull_meV_per_atom": 10, "magnetic_order": "ferromagnetic", "kind_of_order_is_decided_in_this_method": false}, "notes_on_the_results": {"notes": ["The conductivity isn't settled, since the fitted force constants give imaginary phonons, among them one of 10i cm⁻¹ at q = (1/3, 1/3, 0) (in the Brillouin zone of R3m), moving the atoms mostly along c, with 100% of its kinetic energy on Tl, which may be the fit's error or a real instability.", "With the imaginary modes simply left out, phono3py gives 2.1 W/(m K) at 300 K, as a mean over directions, with principal values from 0.35 to 2.9. That is by relaxation times and tunnelling, and without four-phonon scattering. It may be far off, and counts as no value. In our test in DFT, five real crystals with modes of up to 110i cm⁻¹ came out at 0.3 to 1.9 times their measured conductivities.", "Its harmonic spectrum, by frozen waves, leaves it unsettled whether any mode is imaginary. The lowest came out at 10i cm⁻¹ at q = (1/3, 1/3, 0).", "The remaining notes are on the crystal's structure and ground state.", "The magnetic order is undecided, since the lowest states are too close to rank with confidence.", "The gap depends on the order: in r²SCAN and on the same k-points, another state, with opposed spins and no net moment, has a gap that is 0.21 eV wider.", "Calculated moments can open a gap as narrow as this crystal's in one that is really a metal, as r²SCAN's do in TaSe₂, though a real gap may also be wider."]}, "run_times": {"this_property": ["Drawing of randomly displaced supercells: 1 s on 4 vCPUs (AMD EPYC).", "r²SCAN single point, 154 runs (spin-polarised): from 10 s (16 atoms, 49 k-points) to 63 s (32 atoms, 4×4×4 k-mesh) on 16 vCPUs (AMD EPYC), summing to 60 min.", "phono3py, harmonic phonons, after a fit of force constants to given forces (4 atoms, 3,969 q-points): 23 s on 16 vCPUs (AMD EPYC).", "phono3py, phonon Boltzmann transport by relaxation times with three-phonon scattering, after a fit of force constants to given forces (4 atoms, 3,969 q-points): 4.0 min on 16 vCPUs (AMD EPYC).", "Together these used 17 vCPU-hours."]}}